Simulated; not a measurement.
{"material": "amorphous La₀.₅Ta₀.₅O₁.₂₂N₀.₅₂ on GaN", "family": "amorphous insulators on GaN and silicon carbide", "design": {"channel": "GaN", "host": "Ta", "guest": "La", "share": 0.5, "nitrogen": 0.3}, "what": "one periodic stack of amorphous La₀.₅Ta₀.₅O₁.₂₂N₀.₅₂ and GaN(0001), with two interfaces", "formula": "Ga120La19Ta19H18N142O52", "method": "Quenched from the melt with the learned potential PET-MAD, and partly relaxed in r²SCAN with the channel's inner planes held. The barriers use this stack's line-up, HSE06 edges for the channel, and dielectric-dependent PBE0 edges for the vibrating glass. The channel is two mirrored halves, whose backs are capped with hydrogen and face each other across a gap.", "check_against_measurements": {"summary": "Barriers for holes were compared with 18 photoemission values from three groups, mostly of simple oxides on GaN. A change of insulator within one group's values was 0.63 eV off, against 1.03 eV for predicting no change, but among the metal oxides alone it was hardly better than predicting no change. Barriers for electrons failed the same check (1.6 eV off, no better than no change), and oxynitrides, the interface's own dipole and the other properties are unchecked.", "properties": {"barrier for holes": {"bar": "missed, with an error in a change of 0.63 eV, where 0.5 was allowed and predicting no change gives 1.03", "least_change_taken_as_resolved": "0.65 eV"}}, "failed": {"barrier for electrons": "an error in a change of 1.63 eV, against a bar of 0.50 and 1.60 for predicting no change"}}, "known_limit": "Against 12 measured cases on GaN and SiC, ten of this method's conduction edges were within about 0.8 eV, as often high as low. MgO's was about 3 eV too low, and that of an oxide of Al and Ti 1.5 eV too high. So a change in the barrier for electrons between insulators was no better than predicting none.", "caveats": ["By our own rule, a cell is partly crystallised if its cations' strongest Bragg peak is over half a perfect crystal's. Glassy ones have 0.15 to 0.4 of it, and some lie between.", "The hybrid's gaps of these glasses can miss those of real films by about 2 eV either way. Silica's is 9.9 eV against a measured 8.9 (Afanas'ev and Stesmans, 2000), and MgO's barriers on GaN are 2.3 eV for holes and 0.1 for electrons, against a measured 1.2 and 2.8 (Supardan and colleagues, 2019)."], "against_photoemission": "This very pair wasn't compared. In the check's La₂O₃ on GaN, the barrier for holes is 0.97 eV below one group's measured value. In the check's Ta₂O₅ on GaN, the insulator's conduction edge over the channel's valence edge is 0.78 eV above one group's measured value, and the barrier for holes is 0.44 eV above one group's measured value. Nitrogen moves the valence edge, and this design may miss by another amount.", "quench_ps": 13.8, "partly_crystallised": false, "strongest_bragg_peak_of_the_cations": 0.189, "barriers_ev": {"electrons": 0.706, "holes": 0.384}, "r2scan_gap_at_one_k_point_ev": 0.551, "largest_force_left_ev_angstrom": 0.467, "structure_from_learned_potential": {"lattice_angstrom": [[9.567, 5.524, 0.0], [-9.567, 5.524, 0.0], [0.0, 0.0, 47.257]], "sites_fractional": [["Ga", 0.992, 0.4931, 0.5957], ["Ga", 0.1656, 0.8329, 0.5836], ["Ga", 0.9969, 0.9988, 0.5921], ["Ga", 0.1648, 0.3294, 0.5965], ["Ga", 0.3249, 0.6699, 0.5943], ["Ga", 0.3253, 0.1613, 0.5915], ["Ga", 0.5029, 0.5096, 0.5966], ["Ga", 0.6525, 0.8181, 0.5958], ["Ga", 0.4997, 0.9975, 0.5952], ["Ga", 0.6623, 0.3341, 0.586], ["Ga", 0.8314, 0.6653, 0.5966], ["Ga", 0.8315, 0.1637, 0.586], ["N", 0.1548, 0.6593, 0.5791], ["N", 0.3364, 0.999, 0.5786], ["N", 0.1626, 0.1662, 0.5794], ["N", 0.3303, 0.5008, 0.5824], ["N", 0.4956, 0.8321, 0.5806], ["N", 0.4941, 0.3349, 0.5821], ["N", 0.6691, 0.6653, 0.5799], ["N", 0.8221, 0.991, 0.5812], ["N", 0.6644, 0.1665, 0.5797], ["N", 0.831, 0.4998, 0.5803], ["N", 0.9963, 0.8316, 0.58], ["N", 0.9995, 0.3321, 0.5807], ["Ga", 0.166, 0.6635, 0.5374], ["Ga", 0.3361, 0.0016, 0.537], ["Ga", 0.1658, 0.1675, 0.5383], ["Ga", 0.3332, 0.5, 0.5399], ["Ga", 0.4997, 0.8327, 0.5391], ["Ga", 0.4977, 0.335, 0.5381], ["Ga", 0.6668, 0.6663, 0.539], ["Ga", 0.831, 0.9962, 0.5381], ["Ga", 0.665, 0.1651, 0.5369], ["Ga", 0.8357, 0.5028, 0.5382], ["Ga", 0.9968, 0.8325, 0.5376], ["Ga", 0.0027, 0.3355, 0.5383], ["N", 0.0, 0.5, 0.5252], ["N", 0.1667, 0.8333, 0.5252], ["N", 0.0, 0.0, 0.5252], ["N", 0.1667, 0.3333, 0.5252], ["N", 0.3333, 0.6667, 0.5252], ["N", 0.3333, 0.1667, 0.5252], ["N", 0.5, 0.5, 0.5252], ["N", 0.6667, 0.8333, 0.5252], ["N", 0.5, 0.0, 0.5252], ["N", 0.6667, 0.3333, 0.5252], ["N", 0.8333, 0.6667, 0.5252], ["N", 0.8333, 0.1667, 0.5252], ["Ga", 0.0, 0.5, 0.4838], ["Ga", 0.1667, 0.8333, 0.4838], ["Ga", 0.0, 0.0, 0.4838], ["Ga", 0.1667, 0.3333, 0.4838], ["Ga", 0.3333, 0.6667, 0.4838], ["Ga", 0.3333, 0.1667, 0.4838], ["Ga", 0.5, 0.5, 0.4838], ["Ga", 0.6667, 0.8333, 0.4838], ["Ga", 0.5, 0.0, 0.4838], ["Ga", 0.6667, 0.3333, 0.4838], ["Ga", 0.8333, 0.6667, 0.4838], ["Ga", 0.8333, 0.1667, 0.4838], ["N", 0.1667, 0.6667, 0.4703], ["N", 0.3333, 1.0, 0.4703], ["N", 0.1667, 0.1667, 0.4703], ["N", 0.3333, 0.5, 0.4703], ["N", 0.5, 0.8333, 0.4703], ["N", 0.5, 0.3333, 0.4703], ["N", 0.6667, 0.6667, 0.4703], ["N", 0.8333, 1.0, 0.4703], ["N", 0.6667, 0.1667, 0.4703], ["N", 0.8333, 0.5, 0.4703], ["N", 0.0, 0.8333, 0.4703], ["N", 1.0, 0.3333, 0.4703], ["Ga", 0.1667, 0.6667, 0.4288], ["Ga", 0.3333, 1.0, 0.4288], ["Ga", 0.1667, 0.1667, 0.4288], ["Ga", 0.3333, 0.5, 0.4288], ["Ga", 0.5, 0.8333, 0.4288], ["Ga", 0.5, 0.3333, 0.4288], ["Ga", 0.6667, 0.6667, 0.4288], ["Ga", 0.8333, 1.0, 0.4288], ["Ga", 0.6667, 0.1667, 0.4288], ["Ga", 0.8333, 0.5, 0.4288], ["Ga", 0.0, 0.8333, 0.4288], ["Ga", 1.0, 0.3333, 0.4288], ["N", 0.0, 0.5, 0.4153], ["N", 0.1667, 0.8333, 0.4153], ["N", 0.0, 0.0, 0.4153], ["N", 0.1667, 0.3333, 0.4153], ["N", 0.3333, 0.6667, 0.4153], ["N", 0.3333, 0.1667, 0.4153], ["N", 0.5, 0.5, 0.4153], ["N", 0.6667, 0.8333, 0.4153], ["N", 0.5, 0.0, 0.4153], ["N", 0.6667, 0.3333, 0.4153], ["N", 0.8333, 0.6667, 0.4153], ["N", 0.8333, 0.1667, 0.4153], ["Ga", 0.0, 0.5, 0.3739], ["Ga", 0.1667, 0.8333, 0.3739], ["Ga", 0.0, 0.0, 0.3739], ["Ga", 0.1667, 0.3333, 0.3739], ["Ga", 0.3333, 0.6667, 0.3739], ["Ga", 0.3333, 0.1667, 0.3739], ["Ga", 0.5, 0.5, 0.3739], ["Ga", 0.6667, 0.8333, 0.3739], ["Ga", 0.5, 0.0, 0.3739], ["Ga", 0.6667, 0.3333, 0.3739], ["Ga", 0.8333, 0.6667, 0.3739], ["Ga", 0.8333, 0.1667, 0.3739], ["N", 0.1667, 0.6667, 0.3603], ["N", 0.3333, 1.0, 0.3603], ["N", 0.1667, 0.1667, 0.3603], ["N", 0.3333, 0.5, 0.3603], ["N", 0.5, 0.8333, 0.3603], ["N", 0.5, 0.3333, 0.3603], ["N", 0.6667, 0.6667, 0.3603], ["N", 0.8333, 1.0, 0.3603], ["N", 0.6667, 0.1667, 0.3603], ["N", 0.8333, 0.5, 0.3603], ["N", 0.0, 0.8333, 0.3603], ["N", 1.0, 0.3333, 0.3603], ["H", 0.3333, 1.0, 0.3388], ["H", 0.1667, 0.1667, 0.3388], ["H", 0.3333, 0.5, 0.3388], ["H", 0.5, 0.8333, 0.3388], ["H", 0.6667, 0.6667, 0.3388], ["H", 0.6667, 0.1667, 0.3388], ["H", 0.8333, 0.5, 0.3388], ["H", 0.0, 0.8333, 0.3388], ["H", 1.0, 0.3333, 0.3388], ["Ga", 0.9912, 0.4935, 0.9987], ["Ga", 0.1633, 0.8273, 0.9962], ["Ga", 0.008, 0.0043, 0.0008], ["Ga", 0.1684, 0.3322, 0.0029], ["Ga", 0.3334, 0.6638, 0.0014], ["Ga", 0.3331, 0.1645, 0.0013], ["Ga", 0.4997, 0.501, 0.0024], ["Ga", 0.6608, 0.8301, 0.0015], ["Ga", 0.4983, 0.9965, 0.9966], ["Ga", 0.6639, 0.3266, 0.0039], ["Ga", 0.8319, 0.6749, 0.9991], ["Ga", 0.8355, 0.1582, 0.9984], ["N", 0.161, 0.6611, 0.0121], ["N", 0.3311, 0.9951, 0.0115], ["N", 0.1701, 0.1671, 0.0153], ["N", 0.3338, 0.4982, 0.0153], ["N", 0.4975, 0.8345, 0.0145], ["N", 0.498, 0.3316, 0.0147], ["N", 0.6652, 0.6667, 0.0144], ["N", 0.8351, 0.9945, 0.0132], ["N", 0.668, 0.1591, 0.013], ["N", 0.8296, 0.5024, 0.0124], ["N", 0.0038, 0.8348, 0.0129], ["N", 0.9971, 0.33, 0.0128], ["Ga", 0.1657, 0.6664, 0.0541], ["Ga", 0.3331, 0.9982, 0.0539], ["Ga", 0.1671, 0.1663, 0.056], ["Ga", 0.3337, 0.5002, 0.056], ["Ga", 0.4998, 0.8342, 0.0552], ["Ga", 0.4991, 0.333, 0.0558], ["Ga", 0.6672, 0.6671, 0.0555], ["Ga", 0.8338, 0.9996, 0.0548], ["Ga", 0.6665, 0.1636, 0.0547], ["Ga", 0.8338, 0.5014, 0.0547], ["Ga", 0.0014, 0.8337, 0.0544], ["Ga", 0.9989, 0.3329, 0.0547], ["N", 0.0, 0.5, 0.0685], ["N", 0.1667, 0.8333, 0.0685], ["N", 0.0, 0.0, 0.0685], ["N", 0.1667, 0.3333, 0.0685], ["N", 0.3333, 0.6667, 0.0685], ["N", 0.3333, 0.1667, 0.0685], ["N", 0.5, 0.5, 0.0685], ["N", 0.6667, 0.8333, 0.0685], ["N", 0.5, 0.0, 0.0685], ["N", 0.6667, 0.3333, 0.0685], ["N", 0.8333, 0.6667, 0.0685], ["N", 0.8333, 0.1667, 0.0685], ["Ga", 0.0, 0.5, 0.1099], ["Ga", 0.1667, 0.8333, 0.1099], ["Ga", 0.0, 0.0, 0.1099], ["Ga", 0.1667, 0.3333, 0.1099], ["Ga", 0.3333, 0.6667, 0.1099], ["Ga", 0.3333, 0.1667, 0.1099], ["Ga", 0.5, 0.5, 0.1099], ["Ga", 0.6667, 0.8333, 0.1099], ["Ga", 0.5, 0.0, 0.1099], ["Ga", 0.6667, 0.3333, 0.1099], ["Ga", 0.8333, 0.6667, 0.1099], ["Ga", 0.8333, 0.1667, 0.1099], ["N", 0.1667, 0.6667, 0.1235], ["N", 0.3333, 1.0, 0.1235], ["N", 0.1667, 0.1667, 0.1235], ["N", 0.3333, 0.5, 0.1235], ["N", 0.5, 0.8333, 0.1235], ["N", 0.5, 0.3333, 0.1235], ["N", 0.6667, 0.6667, 0.1235], ["N", 0.8333, 1.0, 0.1235], ["N", 0.6667, 0.1667, 0.1235], ["N", 0.8333, 0.5, 0.1235], ["N", 0.0, 0.8333, 0.1235], ["N", 1.0, 0.3333, 0.1235], ["Ga", 0.1667, 0.6667, 0.1649], ["Ga", 0.3333, 1.0, 0.1649], ["Ga", 0.1667, 0.1667, 0.1649], ["Ga", 0.3333, 0.5, 0.1649], ["Ga", 0.5, 0.8333, 0.1649], ["Ga", 0.5, 0.3333, 0.1649], ["Ga", 0.6667, 0.6667, 0.1649], ["Ga", 0.8333, 1.0, 0.1649], ["Ga", 0.6667, 0.1667, 0.1649], ["Ga", 0.8333, 0.5, 0.1649], ["Ga", 0.0, 0.8333, 0.1649], ["Ga", 1.0, 0.3333, 0.1649], ["N", 0.0, 0.5, 0.1784], ["N", 0.1667, 0.8333, 0.1784], ["N", 0.0, 0.0, 0.1784], ["N", 0.1667, 0.3333, 0.1784], ["N", 0.3333, 0.6667, 0.1784], ["N", 0.3333, 0.1667, 0.1784], ["N", 0.5, 0.5, 0.1784], ["N", 0.6667, 0.8333, 0.1784], ["N", 0.5, 0.0, 0.1784], ["N", 0.6667, 0.3333, 0.1784], ["N", 0.8333, 0.6667, 0.1784], ["N", 0.8333, 0.1667, 0.1784], ["Ga", 0.0, 0.5, 0.2198], ["Ga", 0.1667, 0.8333, 0.2198], ["Ga", 0.0, 0.0, 0.2198], ["Ga", 0.1667, 0.3333, 0.2198], ["Ga", 0.3333, 0.6667, 0.2198], ["Ga", 0.3333, 0.1667, 0.2198], ["Ga", 0.5, 0.5, 0.2198], ["Ga", 0.6667, 0.8333, 0.2198], ["Ga", 0.5, 0.0, 0.2198], ["Ga", 0.6667, 0.3333, 0.2198], ["Ga", 0.8333, 0.6667, 0.2198], ["Ga", 0.8333, 0.1667, 0.2198], ["N", 0.1667, 0.6667, 0.2334], ["N", 0.3333, 1.0, 0.2334], ["N", 0.1667, 0.1667, 0.2334], ["N", 0.3333, 0.5, 0.2334], ["N", 0.5, 0.8333, 0.2334], ["N", 0.5, 0.3333, 0.2334], ["N", 0.6667, 0.6667, 0.2334], ["N", 0.8333, 1.0, 0.2334], ["N", 0.6667, 0.1667, 0.2334], ["N", 0.8333, 0.5, 0.2334], ["N", 0.0, 0.8333, 0.2334], ["N", 1.0, 0.3333, 0.2334], ["H", 0.3333, 1.0, 0.255], ["H", 0.1667, 0.1667, 0.255], ["H", 0.3333, 0.5, 0.255], ["H", 0.5, 0.8333, 0.255], ["H", 0.6667, 0.6667, 0.255], ["H", 0.6667, 0.1667, 0.255], ["H", 0.8333, 0.5, 0.255], ["H", 0.0, 0.8333, 0.255], ["H", 1.0, 0.3333, 0.255], ["O", 0.9591, 0.4686, 0.9589], ["N", 0.7349, 0.1621, 0.8837], ["Ta", 0.6752, 0.9769, 0.8741], ["La", 0.7936, 0.3313, 0.6665], ["N", 0.3891, 0.2088, 0.8029], ["N", 0.1539, 0.3096, 0.6367], ["Ta", 0.5432, 0.0955, 0.7303], ["Ta", 0.806, 0.5787, 0.7166], ["Ta", 0.1234, 0.2794, 0.8236], ["La", 0.6355, 0.7201, 0.7515], ["La", 0.8403, 0.9096, 0.9355], ["O", 0.4802, 0.7829, 0.7816], ["Ta", 0.3655, 0.8006, 0.752], ["O", 0.6297, 0.1339, 0.694], ["O", 0.1244, 0.0427, 0.911], ["N", 0.353, 0.6529, 0.9626], ["N", 0.8339, 0.9505, 0.8665], ["N", 0.8083, 0.6405, 0.7534], ["O", 0.1443, 0.8092, 0.9565], ["O", 0.3614, 0.0823, 0.8672], ["O", 0.5633, 0.9078, 0.841], ["La", 0.1652, 0.5029, 0.936], ["O", 0.0527, 0.6107, 0.8384], ["O", 0.2254, 0.4091, 0.7931], ["La", 0.6351, 0.9441, 0.6713], ["La", 0.3028, 0.5314, 0.6587], ["La", 0.136, 0.9521, 0.7159], ["O", 0.2562, 0.3962, 0.7056], ["O", 0.6195, 0.278, 0.9655], ["N", 0.1623, 0.746, 0.742], ["O", 0.0322, 0.3985, 0.7443], ["N", 0.5276, 0.031, 0.6346], ["O", 0.5662, 0.3938, 0.8564], ["Ta", 0.1176, 0.5801, 0.7227], ["Ta", 0.5356, 0.36, 0.9435], ["La", 0.9845, 0.7086, 0.7958], ["O", 0.5796, 0.6547, 0.8562], ["O", 0.9877, 0.0003, 0.6306], ["N", 0.2585, 0.2779, 0.8477], ["Ta", 0.7219, 0.6968, 0.659], ["O", 0.8932, 0.7556, 0.8361], ["La", 0.6452, 0.0183, 0.7978], ["N", 0.4098, 0.9859, 0.7685], ["O", 0.3399, 0.1826, 0.9608], ["O", 0.8408, 0.7229, 0.9611], ["O", 0.1745, 0.3194, 0.9105], ["O", 0.8624, 0.1581, 0.6627], ["N", 0.8505, 0.6706, 0.6364], ["Ta", 0.1928, 0.1997, 0.9372], ["O", 0.8597, 0.4504, 0.793], ["O", 0.2793, 0.6843, 0.6312], ["O", 0.6524, 0.3846, 0.7258], ["Ta", 0.2763, 0.0244, 0.788], ["N", 0.591, 0.7405, 0.6353], ["N", 0.5019, 0.8976, 0.7236], ["O", 0.6897, 0.4308, 0.9198], ["O", 0.9186, 0.4834, 0.7054], ["Ta", 0.1551, 0.6519, 0.8721], ["Ta", 0.4777, 0.8102, 0.9413], ["O", 0.1866, 0.331, 0.964], ["La", 0.6034, 0.4014, 0.7764], ["N", 0.7938, 0.9266, 0.7718], ["N", 0.0157, 0.5125, 0.8943], ["N", 0.6595, 0.5967, 0.6961], ["Ta", 0.4171, 0.0893, 0.6543], ["Ta", 0.0288, 0.1418, 0.6564], ["La", 0.3855, 0.442, 0.8804], ["O", 0.6253, 0.2053, 0.827], ["O", 0.3952, 0.1324, 0.7223], ["O", 0.1965, 0.8997, 0.8179], ["Ta", 0.2378, 0.3929, 0.7455], ["Ta", 0.4713, 0.2189, 0.8405], ["O", 0.0918, 0.1964, 0.748], ["O", 0.3258, 0.755, 0.9118], ["O", 0.2771, 0.939, 0.6759], ["O", 0.5463, 0.2809, 0.6632], ["La", 0.4557, 0.3562, 0.7005], ["N", 0.2896, 0.5954, 0.7423], ["N", 0.4826, 0.9726, 0.9555], ["O", 0.9675, 0.739, 0.6959], ["O", 0.0464, 0.0786, 0.8162], ["O", 0.3023, 0.1113, 0.629], ["O", 0.5276, 0.4986, 0.9627], ["O", 0.8177, 0.7275, 0.8991], ["O", 0.7963, 0.8791, 0.6756], ["La", 0.9382, 0.6442, 0.9288], ["O", 0.0176, 0.325, 0.8461], ["O", 0.1242, 0.1159, 0.6859], ["N", 0.5323, 0.579, 0.6357], ["O", 0.1894, 0.6266, 0.6862], ["La", 0.2952, 0.9575, 0.9227], ["O", 0.8408, 0.1354, 0.9593], ["Ta", 0.8813, 0.3196, 0.7707], ["La", 0.1215, 0.9987, 0.8602], ["La", 0.0859, 0.7176, 0.6542], ["O", 0.046, 0.0498, 0.9617], ["O", 0.2905, 0.5931, 0.8616], ["La", 0.847, 0.3743, 0.8534], ["O", 0.574, 0.5834, 0.7915], ["O", 0.6183, 0.8687, 0.9081], ["O", 0.409, 0.3982, 0.7489], ["O", 0.1343, 0.8084, 0.8863], ["O", 0.9675, 0.4788, 0.6345], ["O", 0.6459, 0.8287, 0.9621], ["N", 0.9171, 0.2016, 0.7926], ["La", 0.4229, 0.6247, 0.8185], ["La", 0.7655, 0.2424, 0.9324], ["N", 0.6948, 0.1967, 0.7577], ["Ta", 0.7711, 0.7563, 0.8631], ["Ta", 0.9809, 0.0578, 0.7766], ["N", 0.1007, 0.9672, 0.768], ["O", 0.39, 0.2892, 0.9154]]}, "structure_after_r2scan": {"lattice_angstrom": [[9.567, 5.524, 0.0], [-9.567, 5.524, 0.0], [0.0, 0.0, 47.257]], "sites_fractional": [["Ga", 0.002, 0.5027, 0.5957], ["Ga", 0.1672, 0.8382, 0.5959], ["Ga", 0.002, 0.9952, 0.5918], ["Ga", 0.1604, 0.3248, 0.5966], ["Ga", 0.3233, 0.6718, 0.5942], ["Ga", 0.3277, 0.1614, 0.5928], ["Ga", 0.5056, 0.5133, 0.5978], ["Ga", 0.6561, 0.822, 0.5955], ["Ga", 0.4934, 0.997, 0.5949], ["Ga", 0.6637, 0.3352, 0.5888], ["Ga", 0.8402, 0.6735, 0.5964], ["Ga", 0.834, 0.1658, 0.5878], ["N", 0.1591, 0.6611, 0.5784], ["N", 0.3397, 0.0063, 0.5783], ["N", 0.1655, 0.1668, 0.5794], ["N", 0.3309, 0.4996, 0.5834], ["N", 0.4977, 0.834, 0.5806], ["N", 0.4989, 0.3396, 0.5824], ["N", 0.6695, 0.6665, 0.5803], ["N", 0.8264, 0.9947, 0.5818], ["N", 0.6675, 0.1694, 0.5807], ["N", 0.832, 0.4998, 0.5816], ["N", 0.9946, 0.8312, 0.5781], ["N", 0.9989, 0.3337, 0.5806], ["Ga", 0.1661, 0.6667, 0.5387], ["Ga", 0.333, 0.9995, 0.5384], ["Ga", 0.1665, 0.1673, 0.5386], ["Ga", 0.3329, 0.5003, 0.5407], ["Ga", 0.4994, 0.8331, 0.5393], ["Ga", 0.4977, 0.3349, 0.5391], ["Ga", 0.6677, 0.6664, 0.5396], ["Ga", 0.8322, 0.9965, 0.5387], ["Ga", 0.665, 0.1657, 0.5379], ["Ga", 0.8356, 0.5025, 0.5391], ["Ga", 0.9997, 0.8321, 0.5384], ["Ga", 0.0027, 0.3364, 0.5388], ["N", 0.0, 0.5, 0.5252], ["N", 0.1667, 0.8333, 0.5252], ["N", 0.0, 0.0, 0.5252], ["N", 0.1667, 0.3333, 0.5252], ["N", 0.3333, 0.6667, 0.5252], ["N", 0.3333, 0.1667, 0.5252], ["N", 0.5, 0.5, 0.5252], ["N", 0.6667, 0.8333, 0.5252], ["N", 0.5, 0.0, 0.5252], ["N", 0.6667, 0.3333, 0.5252], ["N", 0.8333, 0.6667, 0.5252], ["N", 0.8333, 0.1667, 0.5252], ["Ga", 0.0, 0.5, 0.4838], ["Ga", 0.1667, 0.8333, 0.4838], ["Ga", 0.0, 0.0, 0.4838], ["Ga", 0.1667, 0.3333, 0.4838], ["Ga", 0.3333, 0.6667, 0.4838], ["Ga", 0.3333, 0.1667, 0.4838], ["Ga", 0.5, 0.5, 0.4838], ["Ga", 0.6667, 0.8333, 0.4838], ["Ga", 0.5, 0.0, 0.4838], ["Ga", 0.6667, 0.3333, 0.4838], ["Ga", 0.8333, 0.6667, 0.4838], ["Ga", 0.8333, 0.1667, 0.4838], ["N", 0.1667, 0.6667, 0.4703], ["N", 0.3333, 1.0, 0.4703], ["N", 0.1667, 0.1667, 0.4703], ["N", 0.3333, 0.5, 0.4703], ["N", 0.5, 0.8333, 0.4703], ["N", 0.5, 0.3333, 0.4703], ["N", 0.6667, 0.6667, 0.4703], ["N", 0.8333, 1.0, 0.4703], ["N", 0.6667, 0.1667, 0.4703], ["N", 0.8333, 0.5, 0.4703], ["N", 0.0, 0.8333, 0.4703], ["N", 1.0, 0.3333, 0.4703], ["Ga", 0.1667, 0.6667, 0.4288], ["Ga", 0.3333, 1.0, 0.4288], ["Ga", 0.1667, 0.1667, 0.4288], ["Ga", 0.3333, 0.5, 0.4288], ["Ga", 0.5, 0.8333, 0.4288], ["Ga", 0.5, 0.3333, 0.4288], ["Ga", 0.6667, 0.6667, 0.4288], ["Ga", 0.8333, 1.0, 0.4288], ["Ga", 0.6667, 0.1667, 0.4288], ["Ga", 0.8333, 0.5, 0.4288], ["Ga", 0.0, 0.8333, 0.4288], ["Ga", 1.0, 0.3333, 0.4288], ["N", 0.0, 0.5, 0.4153], ["N", 0.1667, 0.8333, 0.4153], ["N", 0.0, 0.0, 0.4153], ["N", 0.1667, 0.3333, 0.4153], ["N", 0.3333, 0.6667, 0.4153], ["N", 0.3333, 0.1667, 0.4153], ["N", 0.5, 0.5, 0.4153], ["N", 0.6667, 0.8333, 0.4153], ["N", 0.5, 0.0, 0.4153], ["N", 0.6667, 0.3333, 0.4153], ["N", 0.8333, 0.6667, 0.4153], ["N", 0.8333, 0.1667, 0.4153], ["Ga", 0.0, 0.5, 0.3739], ["Ga", 0.1667, 0.8333, 0.3739], ["Ga", 0.0, 0.0, 0.3739], ["Ga", 0.1667, 0.3333, 0.3739], ["Ga", 0.3333, 0.6667, 0.3739], ["Ga", 0.3333, 0.1667, 0.3739], ["Ga", 0.5, 0.5, 0.3739], ["Ga", 0.6667, 0.8333, 0.3739], ["Ga", 0.5, 0.0, 0.3739], ["Ga", 0.6667, 0.3333, 0.3739], ["Ga", 0.8333, 0.6667, 0.3739], ["Ga", 0.8333, 0.1667, 0.3739], ["N", 0.1667, 0.6667, 0.3603], ["N", 0.3333, 1.0, 0.3603], ["N", 0.1667, 0.1667, 0.3603], ["N", 0.3333, 0.5, 0.3603], ["N", 0.5, 0.8333, 0.3603], ["N", 0.5, 0.3333, 0.3603], ["N", 0.6667, 0.6667, 0.3603], ["N", 0.8333, 1.0, 0.3603], ["N", 0.6667, 0.1667, 0.3603], ["N", 0.8333, 0.5, 0.3603], ["N", 0.0, 0.8333, 0.3603], ["N", 1.0, 0.3333, 0.3603], ["H", 0.3333, 1.0, 0.3388], ["H", 0.1667, 0.1667, 0.3388], ["H", 0.3333, 0.5, 0.3388], ["H", 0.5, 0.8333, 0.3388], ["H", 0.6667, 0.6667, 0.3388], ["H", 0.6667, 0.1667, 0.3388], ["H", 0.8333, 0.5, 0.3388], ["H", 0.0, 0.8333, 0.3388], ["H", 1.0, 0.3333, 0.3388], ["Ga", 0.9958, 0.4961, 0.9987], ["Ga", 0.1669, 0.8304, 0.9967], ["Ga", 0.0107, 0.0065, 0.0002], ["Ga", 0.1706, 0.3331, 0.0028], ["Ga", 0.3382, 0.6659, 0.0007], ["Ga", 0.3359, 0.1663, 0.0016], ["Ga", 0.5029, 0.5023, 0.0019], ["Ga", 0.665, 0.8329, 0.001], ["Ga", 0.5003, 0.9986, 0.9971], ["Ga", 0.6672, 0.3267, 0.0033], ["Ga", 0.8349, 0.6766, 0.9988], ["Ga", 0.8371, 0.1613, 0.9976], ["N", 0.1654, 0.6635, 0.012], ["N", 0.3335, 0.9972, 0.0122], ["N", 0.1726, 0.1684, 0.0153], ["N", 0.3369, 0.4993, 0.0151], ["N", 0.5012, 0.8361, 0.0144], ["N", 0.5021, 0.3331, 0.0145], ["N", 0.6679, 0.6687, 0.0142], ["N", 0.8383, 0.998, 0.0129], ["N", 0.67, 0.1601, 0.0133], ["N", 0.8325, 0.5033, 0.0122], ["N", 0.0062, 0.837, 0.013], ["N", 0.9996, 0.3316, 0.0129], ["Ga", 0.1664, 0.6667, 0.054], ["Ga", 0.3333, 0.9985, 0.0541], ["Ga", 0.1672, 0.1664, 0.0558], ["Ga", 0.334, 0.5004, 0.0557], ["Ga", 0.5002, 0.8343, 0.055], ["Ga", 0.4997, 0.3333, 0.0556], ["Ga", 0.6674, 0.6675, 0.0552], ["Ga", 0.8342, 0.0001, 0.0545], ["Ga", 0.6668, 0.1638, 0.0546], ["Ga", 0.834, 0.5017, 0.0544], ["Ga", 0.0016, 0.8341, 0.0543], ["Ga", 0.999, 0.333, 0.0545], ["N", 0.0, 0.5, 0.0685], ["N", 0.1667, 0.8333, 0.0685], ["N", 0.0, 0.0, 0.0685], ["N", 0.1667, 0.3333, 0.0685], ["N", 0.3333, 0.6667, 0.0685], ["N", 0.3333, 0.1667, 0.0685], ["N", 0.5, 0.5, 0.0685], ["N", 0.6667, 0.8333, 0.0685], ["N", 0.5, 0.0, 0.0685], ["N", 0.6667, 0.3333, 0.0685], ["N", 0.8333, 0.6667, 0.0685], ["N", 0.8333, 0.1667, 0.0685], ["Ga", 0.0, 0.5, 0.1099], ["Ga", 0.1667, 0.8333, 0.1099], ["Ga", 0.0, 0.0, 0.1099], ["Ga", 0.1667, 0.3333, 0.1099], ["Ga", 0.3333, 0.6667, 0.1099], ["Ga", 0.3333, 0.1667, 0.1099], ["Ga", 0.5, 0.5, 0.1099], ["Ga", 0.6667, 0.8333, 0.1099], ["Ga", 0.5, 0.0, 0.1099], ["Ga", 0.6667, 0.3333, 0.1099], ["Ga", 0.8333, 0.6667, 0.1099], ["Ga", 0.8333, 0.1667, 0.1099], ["N", 0.1667, 0.6667, 0.1235], ["N", 0.3333, 1.0, 0.1235], ["N", 0.1667, 0.1667, 0.1235], ["N", 0.3333, 0.5, 0.1235], ["N", 0.5, 0.8333, 0.1235], ["N", 0.5, 0.3333, 0.1235], ["N", 0.6667, 0.6667, 0.1235], ["N", 0.8333, 1.0, 0.1235], ["N", 0.6667, 0.1667, 0.1235], ["N", 0.8333, 0.5, 0.1235], ["N", 0.0, 0.8333, 0.1235], ["N", 1.0, 0.3333, 0.1235], ["Ga", 0.1667, 0.6667, 0.1649], ["Ga", 0.3333, 1.0, 0.1649], ["Ga", 0.1667, 0.1667, 0.1649], ["Ga", 0.3333, 0.5, 0.1649], ["Ga", 0.5, 0.8333, 0.1649], ["Ga", 0.5, 0.3333, 0.1649], ["Ga", 0.6667, 0.6667, 0.1649], ["Ga", 0.8333, 1.0, 0.1649], ["Ga", 0.6667, 0.1667, 0.1649], ["Ga", 0.8333, 0.5, 0.1649], ["Ga", 0.0, 0.8333, 0.1649], ["Ga", 1.0, 0.3333, 0.1649], ["N", 0.0, 0.5, 0.1784], ["N", 0.1667, 0.8333, 0.1784], ["N", 0.0, 0.0, 0.1784], ["N", 0.1667, 0.3333, 0.1784], ["N", 0.3333, 0.6667, 0.1784], ["N", 0.3333, 0.1667, 0.1784], ["N", 0.5, 0.5, 0.1784], ["N", 0.6667, 0.8333, 0.1784], ["N", 0.5, 0.0, 0.1784], ["N", 0.6667, 0.3333, 0.1784], ["N", 0.8333, 0.6667, 0.1784], ["N", 0.8333, 0.1667, 0.1784], ["Ga", 0.0, 0.5, 0.2198], ["Ga", 0.1667, 0.8333, 0.2198], ["Ga", 0.0, 0.0, 0.2198], ["Ga", 0.1667, 0.3333, 0.2198], ["Ga", 0.3333, 0.6667, 0.2198], ["Ga", 0.3333, 0.1667, 0.2198], ["Ga", 0.5, 0.5, 0.2198], ["Ga", 0.6667, 0.8333, 0.2198], ["Ga", 0.5, 0.0, 0.2198], ["Ga", 0.6667, 0.3333, 0.2198], ["Ga", 0.8333, 0.6667, 0.2198], ["Ga", 0.8333, 0.1667, 0.2198], ["N", 0.1667, 0.6667, 0.2334], ["N", 0.3333, 1.0, 0.2334], ["N", 0.1667, 0.1667, 0.2334], ["N", 0.3333, 0.5, 0.2334], ["N", 0.5, 0.8333, 0.2334], ["N", 0.5, 0.3333, 0.2334], ["N", 0.6667, 0.6667, 0.2334], ["N", 0.8333, 1.0, 0.2334], ["N", 0.6667, 0.1667, 0.2334], ["N", 0.8333, 0.5, 0.2334], ["N", 0.0, 0.8333, 0.2334], ["N", 1.0, 0.3333, 0.2334], ["H", 0.3333, 1.0, 0.255], ["H", 0.1667, 0.1667, 0.255], ["H", 0.3333, 0.5, 0.255], ["H", 0.5, 0.8333, 0.255], ["H", 0.6667, 0.6667, 0.255], ["H", 0.6667, 0.1667, 0.255], ["H", 0.8333, 0.5, 0.255], ["H", 0.0, 0.8333, 0.255], ["H", 1.0, 0.3333, 0.255], ["O", 0.9729, 0.4777, 0.9589], ["N", 0.7689, 0.1774, 0.8807], ["Ta", 0.702, 0.9892, 0.8733], ["La", 0.8123, 0.3495, 0.6681], ["N", 0.409, 0.2339, 0.801], ["N", 0.1252, 0.2921, 0.636], ["Ta", 0.5572, 0.1172, 0.7301], ["Ta", 0.8318, 0.6135, 0.7166], ["Ta", 0.1664, 0.3029, 0.8244], ["La", 0.6535, 0.7433, 0.7519], ["La", 0.8499, 0.9157, 0.9345], ["O", 0.5036, 0.8097, 0.782], ["Ta", 0.3894, 0.8244, 0.7521], ["O", 0.6069, 0.1402, 0.6904], ["O", 0.1331, 0.0484, 0.9112], ["N", 0.3669, 0.6577, 0.9622], ["N", 0.8602, 0.9578, 0.8694], ["N", 0.8331, 0.6695, 0.7537], ["O", 0.1517, 0.8176, 0.9572], ["O", 0.3862, 0.1017, 0.8663], ["O", 0.5938, 0.9252, 0.8397], ["La", 0.1786, 0.5082, 0.9358], ["O", 0.0818, 0.624, 0.8382], ["O", 0.2605, 0.4382, 0.7949], ["La", 0.6238, 0.9458, 0.6703], ["La", 0.2848, 0.5114, 0.6567], ["La", 0.1559, 0.9855, 0.7152], ["O", 0.2804, 0.4131, 0.7061], ["O", 0.6313, 0.2771, 0.9647], ["N", 0.1845, 0.7694, 0.7435], ["O", 0.0614, 0.4235, 0.7444], ["N", 0.5304, 0.0404, 0.6338], ["O", 0.5887, 0.4178, 0.8592], ["Ta", 0.1412, 0.6052, 0.7231], ["Ta", 0.5473, 0.3613, 0.9436], ["La", 0.0085, 0.7359, 0.7934], ["O", 0.6018, 0.6765, 0.8583], ["O", 0.0053, 0.9969, 0.6301], ["N", 0.3025, 0.2951, 0.8479], ["Ta", 0.735, 0.716, 0.6583], ["O", 0.9226, 0.7741, 0.8363], ["La", 0.6631, 0.0491, 0.7969], ["N", 0.4376, 0.0134, 0.7677], ["O", 0.3462, 0.1838, 0.9614], ["O", 0.8473, 0.7258, 0.9611], ["O", 0.1947, 0.3303, 0.9108], ["O", 0.8454, 0.1598, 0.661], ["N", 0.8534, 0.6766, 0.6368], ["Ta", 0.2049, 0.2051, 0.9372], ["O", 0.8792, 0.4739, 0.7917], ["O", 0.2932, 0.683, 0.632], ["O", 0.682, 0.4151, 0.7245], ["Ta", 0.3007, 0.0518, 0.7863], ["N", 0.5998, 0.7501, 0.6353], ["N", 0.5231, 0.9197, 0.7233], ["O", 0.7029, 0.439, 0.9204], ["O", 0.9459, 0.516, 0.7064], ["Ta", 0.1745, 0.6619, 0.8731], ["Ta", 0.4873, 0.82, 0.9411], ["O", 0.1923, 0.333, 0.9642], ["La", 0.625, 0.4245, 0.7756], ["N", 0.8182, 0.9594, 0.7704], ["N", 0.031, 0.5199, 0.8945], ["N", 0.6831, 0.6355, 0.6981], ["Ta", 0.4448, 0.1179, 0.6556], ["Ta", 0.0026, 0.1207, 0.6563], ["La", 0.4119, 0.4629, 0.8822], ["O", 0.6407, 0.2392, 0.8252], ["O", 0.4166, 0.1699, 0.7256], ["O", 0.2252, 0.9269, 0.8163], ["Ta", 0.268, 0.4224, 0.7456], ["Ta", 0.4836, 0.2495, 0.8411], ["O", 0.1179, 0.2265, 0.7501], ["O", 0.3365, 0.7623, 0.9118], ["O", 0.2979, 0.9728, 0.6773], ["O", 0.5833, 0.3189, 0.6612], ["La", 0.4912, 0.3932, 0.6994], ["N", 0.317, 0.6207, 0.7427], ["N", 0.4818, 0.9728, 0.9566], ["O", 0.9869, 0.7719, 0.6964], ["O", 0.0662, 0.1021, 0.8175], ["O", 0.3401, 0.1607, 0.6314], ["O", 0.5351, 0.4981, 0.9627], ["O", 0.8299, 0.7297, 0.8998], ["O", 0.8167, 0.9122, 0.6702], ["La", 0.952, 0.6525, 0.9287], ["O", 0.0659, 0.3455, 0.8484], ["O", 0.105, 0.1246, 0.6873], ["N", 0.5367, 0.5914, 0.6376], ["O", 0.2187, 0.6463, 0.6873], ["La", 0.3045, 0.966, 0.9235], ["O", 0.8441, 0.1478, 0.9586], ["Ta", 0.9042, 0.3451, 0.7693], ["La", 0.1406, 0.0075, 0.8593], ["La", 0.1023, 0.733, 0.6549], ["O", 0.0499, 0.0554, 0.9615], ["O", 0.3148, 0.6075, 0.8632], ["La", 0.8822, 0.3829, 0.8477], ["O", 0.6048, 0.6122, 0.7933], ["O", 0.6319, 0.8931, 0.9083], ["O", 0.4472, 0.4435, 0.7486], ["O", 0.1497, 0.8175, 0.8864], ["O", 0.9801, 0.4893, 0.635], ["O", 0.6557, 0.8381, 0.9618], ["N", 0.9328, 0.2329, 0.7946], ["La", 0.4545, 0.6567, 0.8196], ["La", 0.7951, 0.2679, 0.9288], ["N", 0.7203, 0.2196, 0.7546], ["Ta", 0.7943, 0.7649, 0.8634], ["Ta", 0.0037, 0.0848, 0.7773], ["N", 0.1179, 0.9911, 0.7684], ["O", 0.4014, 0.2883, 0.9156]]}, "definitions": "The barrier for holes is the channel's valence edge less the insulator's, and that for electrons is the insulator's conduction edge less the channel's. By our own rule, the glass's valence edge passes over one filled level for every 20 anions, which in oxides usually puts it 0.2 to 0.7 eV under the highest, and with nitrogen can put it further. Its conduction edge passes over up to as many empty levels that are spread over fewer than ten atoms.", "run_times": ["r²SCAN and HSE06 on the channel's crystal (4 atoms): 11 s on 16 vCPUs (Intel Xeon).", "melt, quench and vibrations of the glass with PET-MAD, 6 runs (93 atoms): 2,244 to 2,349 s each on 4 vCPUs (AMD EPYC).", "r²SCAN relaxation of the glass in the DFT code, 6 runs (93 atoms): 164 to 508 s each on 16 vCPUs (AMD EPYC, Intel Xeon).", "levels of the glass in the DFT code, once with HSE06 and twice with dielectric-dependent PBE0, 6 runs (93 atoms): 208 to 1,402 s each on 16 vCPUs (AMD EPYC, Intel Xeon).", "melt and quench of the insulator on the channel with PET-MAD, 10 runs (280 atoms): 1,127 to 1,968 s each on 16 vCPUs (AMD EPYC).", "r²SCAN relaxation of the stack in the DFT code, 10 runs (370 atoms): 509 to 1,517 s each on 16 vCPUs (AMD EPYC, Intel Xeon)."]}